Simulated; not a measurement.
{"series": "Core levels after adsorption of oxidants on Mo(110), with half a layer of O in threefold hollows (2×1)", "what_changes": "the oxidant", "about": "These values are gathered from the members' own records, and the series may have further members that aren't given here. A pair of members is compared in the methods that have both. The methods disagree on it if two put it in opposite orders, each by more than any stated margin, and it's otherwise too close to tell if one is within that margin. Signs are counted likewise. A percentage is null where the mean size is within the margin. Agreement between methods doesn't show that they're right.", "quantities": [{"quantity": "O 1s binding energy from the Fermi level, in eV", "methods_and_checks": ["Plane-wave PAW DFT in VASP 6.6.1, as the difference of total energies with and without a core hole, corrected on a surface for the hole's periodic images. Each functional takes the same structure, which r²SCAN+rVV10 in our DFT code relaxed, mostly from a learned potential's proposal. Each element's binding energies are tied to one measured line, so the functionals' agreement on their size shows little, and it's their changes between members that test them. The runs have a frozen core, and on our test molecules r²SCAN's 2p shifts of Al, Si, P and S were on average 6 to 7% larger than all-electron PySCF's, by up to 0.6 eV, and some metals' were off by as large a share or more. A small shift whose initial- and final-state parts nearly cancel can be off by a larger one. A member with unlike atoms of an element gives the sort that its note names. Unless the quantity names an element, that atom can be of another element from one member to the next, as the one that binds comes first. Outside metals each face has its own zero, its vacuum level, so a change of binding energy between faces includes that of their potentials, and spectra wouldn't show it as it stands. Members can differ in their site and coverage, and their own records have the known errors."], "members": [{"member": "H2O", "note": "1s of O in H2O, bonded to 2 H, and to Mo of the surface", "r²SCAN": 533.95, "RPBE": 533.84, "PBEsol": 533.81}, {"member": "H2O2", "note": "1s of O in H2O2, bonded to H and O, and to Mo of the surface", "r²SCAN": 533.14, "RPBE": 533.01, "PBEsol": 533.09}, {"member": "N2O", "note": "1s of O in N2O, bonded to N, and to Mo of the surface", "r²SCAN": 530.85, "RPBE": 530.9, "PBEsol": 531.06}, {"member": "CO2", "note": "1s of O in CO2, bonded to C, and to 2 Mo of the surface", "r²SCAN": 531.12, "RPBE": 531.17, "PBEsol": 531.36}], "agreement": {"margin": 0.1, "all methods": {"on_each_member's_sign": {"agree": 4, "disagree": 0}, "on_each_pair's_order": {"agree": 6, "disagree": 0}}, "RPBE against r²SCAN": {"on_each_member's_sign": {"agree": 4, "disagree": 0}, "on_each_pair's_order": {"agree": 6, "disagree": 0}, "mean_difference": -0.035, "mean_absolute_difference_as_percent_of_the_mean_size": 0.0, "mean_absolute_difference_in_changes_between_members_as_percent_of_their_mean_size": 6.2}, "PBEsol against r²SCAN": {"on_each_member's_sign": {"agree": 4, "disagree": 0}, "on_each_pair's_order": {"agree": 6, "disagree": 0}, "mean_difference": 0.065, "mean_absolute_difference_as_percent_of_the_mean_size": 0.0, "mean_absolute_difference_in_changes_between_members_as_percent_of_their_mean_size": 12.4}}}, {"quantity": "shift of the named atom's line from the free molecule's, in eV", "methods_and_checks": ["Plane-wave PAW DFT in VASP 6.6.1, as the difference of total energies with and without a core hole, corrected on a surface for the hole's periodic images. Each functional takes the same structure, which r²SCAN+rVV10 in our DFT code relaxed, mostly from a learned potential's proposal. Each element's binding energies are tied to one measured line, so the functionals' agreement on their size shows little, and it's their changes between members that test them. The runs have a frozen core, and on our test molecules r²SCAN's 2p shifts of Al, Si, P and S were on average 6 to 7% larger than all-electron PySCF's, by up to 0.6 eV, and some metals' were off by as large a share or more. A small shift whose initial- and final-state parts nearly cancel can be off by a larger one. A member with unlike atoms of an element gives the sort that its note names. Unless the quantity names an element, that atom can be of another element from one member to the next, as the one that binds comes first. Outside metals each face has its own zero, its vacuum level, so a change of binding energy between faces includes that of their potentials, and spectra wouldn't show it as it stands. Members can differ in their site and coverage, and their own records have the known errors."], "members": [{"member": "H2O", "note": "1s of O in H2O, bonded to 2 H, and to Mo of the surface; counted from free H2O's O bonded to 2 H", "r²SCAN": -0.86, "RPBE": -1.16, "PBEsol": -0.94}, {"member": "H2O2", "note": "1s of O in H2O2, bonded to H and O, and to Mo of the surface; counted from free H2O2's O bonded to H and O", "r²SCAN": -2.65, "RPBE": -2.94, "PBEsol": -2.72}, {"member": "N2O", "note": "1s of O in N2O, bonded to N, and to Mo of the surface; counted from free N2O's O bonded to N", "r²SCAN": -5.86, "RPBE": -5.84, "PBEsol": -5.61}, {"member": "CO2", "note": "1s of O in CO2, bonded to C, and to 2 Mo of the surface; counted from free CO2's O bonded to C", "r²SCAN": -5.23, "RPBE": -5.18, "PBEsol": -4.91}], "agreement": {"margin": 0.1, "all methods": {"on_each_member's_sign": {"agree": 4, "disagree": 0}, "on_each_pair's_order": {"agree": 6, "disagree": 0}}, "RPBE against r²SCAN": {"on_each_member's_sign": {"agree": 4, "disagree": 0}, "on_each_pair's_order": {"agree": 6, "disagree": 0}, "mean_difference": -0.13, "mean_absolute_difference_as_percent_of_the_mean_size": 4.5, "mean_absolute_difference_in_changes_between_members_as_percent_of_their_mean_size": 7.7}, "PBEsol against r²SCAN": {"on_each_member's_sign": {"agree": 4, "disagree": 0}, "on_each_pair's_order": {"agree": 6, "disagree": 0}, "mean_difference": 0.105, "mean_absolute_difference_as_percent_of_the_mean_size": 4.9, "mean_absolute_difference_in_changes_between_members_as_percent_of_their_mean_size": 8.6}}}, {"quantity": "shift from the substrate's own line, of a surface atom that the species has changed, in eV", "methods_and_checks": ["Plane-wave PAW DFT in VASP 6.6.1, as the difference of total energies with and without a core hole, corrected on a surface for the hole's periodic images. Each functional takes the same structure, which r²SCAN+rVV10 in our DFT code relaxed, mostly from a learned potential's proposal. Each element's binding energies are tied to one measured line, so the functionals' agreement on their size shows little, and it's their changes between members that test them. The runs have a frozen core, and on our test molecules r²SCAN's 2p shifts of Al, Si, P and S were on average 6 to 7% larger than all-electron PySCF's, by up to 0.6 eV, and some metals' were off by as large a share or more. A small shift whose initial- and final-state parts nearly cancel can be off by a larger one. A member with unlike atoms of an element gives the sort that its note names. Unless the quantity names an element, that atom can be of another element from one member to the next, as the one that binds comes first. Outside metals each face has its own zero, its vacuum level, so a change of binding energy between faces includes that of their potentials, and spectra wouldn't show it as it stands. Members can differ in their site and coverage, and their own records have the known errors."], "members": [{"member": "H2O", "note": "3d5/2 of surface Mo bonded to O and 10 Mo, and to O of the species", "r²SCAN": 0.26, "RPBE": 0.21, "PBEsol": 0.22}, {"member": "H2O2", "note": "3d5/2 of surface Mo bonded to O and 10 Mo, and to O of the species", "r²SCAN": 0.18, "RPBE": 0.14, "PBEsol": 0.15}, {"member": "N2O", "note": "3d5/2 of surface Mo bonded to O and 10 Mo, and to N of the species", "r²SCAN": 0.16, "RPBE": 0.11, "PBEsol": 0.1}, {"member": "CO2", "note": "3d5/2 of surface Mo bonded to O and 10 Mo, and to C of the species", "r²SCAN": 0.0, "RPBE": -0.04, "PBEsol": -0.05}], "agreement": {"margin": 0.1, "all methods": {"on_each_member's_sign": {"agree": 2, "disagree": 0, "too_close_to_tell": 2}, "on_each_pair's_order": {"agree": 3, "disagree": 0, "too_close_to_tell": 3}}, "RPBE against r²SCAN": {"on_each_member's_sign": {"agree": 3, "disagree": 0, "too_close_to_tell": 1}, "on_each_pair's_order": {"agree": 3, "disagree": 0, "too_close_to_tell": 3}, "mean_difference": -0.045, "mean_absolute_difference_as_percent_of_the_mean_size": 30.0, "mean_absolute_difference_in_changes_between_members_as_percent_of_their_mean_size": 5.0}, "PBEsol against r²SCAN": {"on_each_member's_sign": {"agree": 2, "disagree": 0, "too_close_to_tell": 2}, "on_each_pair's_order": {"agree": 3, "disagree": 0, "too_close_to_tell": 3}, "mean_difference": -0.045, "mean_absolute_difference_as_percent_of_the_mean_size": 30.0, "mean_absolute_difference_in_changes_between_members_as_percent_of_their_mean_size": 12.5}}}]}